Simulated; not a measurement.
{"formula": "Ca2Sb2O7", "space_group": "Imma", "property": "Seebeck coefficient against doping and temperature", "of": {"carriers": "electrons"}, "method": {"name": "Boltzmann equation at a constant relaxation time, on r²SCAN's bands with spin–orbit coupling", "program": "The DFT code and BoltzTraP2 26.3.1"}, "notes": ["BoltzTraP2 interpolated the bands from 134 k-points that symmetry leaves distinct, and misses further points near the edges by about 1 meV.", "Each mass is that of one parabolic band with as many electrons and the same conductivity or Seebeck coefficient.", "The values without an axis are for grains of all orientations side by side.", "While one sign of carrier conducts, the coefficient depends on how the relaxation time changes with energy, and not on its length. The second set of values has scattering in proportion to the density of states, which in doped crystals missed measurements by more, nearly always falling short, and sometimes had the wrong sign.", "The highest power factor is sought among the dopings of 10¹⁷ to 10²¹ per cm³ that give the coefficient the carriers' own sign, and leave the Fermi level within 0.5 eV of the gap.", "Doping only moves the Fermi level in the static crystal's bands, which is crude at 10²¹ per cm³. Phonon drag and polarons are left out, and whether the crystal can be so doped or so heated isn't calculated.", "The remaining notes are on the crystal's structure and ground state.", "The gap in r²SCAN is typically 20 to 30% too narrow, by our tests."], "caution": "Some of these results are doubtful; see the notes after them.", "structure": {"cell": {"a": 7.314, "b": 10.228, "c": 7.479}, "sites": [["Ca", "4a", 0, 0, 0], ["Ca", "4c", 0.25, 0.25, 0.25], ["Sb", "4b", 0, 0, 0.5], ["Sb", "4d", 0.25, 0.25, 0.75], ["O", "4e", 0, 0.25, 0.8472], ["O", "8h", 0, 0.0938, 0.2713], ["O", "16j", 0.2086, 0.1182, 0.5634]], "relaxed_in": "r²SCAN", "starting_structure": "a calculated one from the Materials Project"}, "values": {"net_doping_per_cm3": [1e+18, 1e+19, 1e+20, 1e+21], "seebeck_coefficient_microvolt_per_K": {"300 K": [-357, -172, -49, null], "600 K": [-448, -254, -94, null], "900 K": [-502, -306, -131, null]}, "seebeck_coefficient_with_scattering_by_density_of_states_microvolt_per_K": {"300 K": [-308, -132, -29, null], "600 K": [-398, -207, -60, null], "900 K": [-450, -256, -89, null]}, "seebeck_coefficient_by_axis_microvolt_per_K": {"a": {"300 K": [-358, -172, -50, null], "600 K": [-449, -255, -95, null], "900 K": [-503, -307, -133, null]}, "b": {"300 K": [-358, -172, -50, null], "600 K": [-448, -254, -94, null], "900 K": [-502, -306, -131, null]}, "c": {"300 K": [-357, -171, -48, null], "600 K": [-446, -253, -92, null], "900 K": [-500, -304, -129, null]}}, "conductivity_over_relaxation_time_1e18_per_ohm_m_s": {"300 K": [0.08, 0.79, 7.3, null], "600 K": [0.077, 0.77, 7.2, null], "900 K": [0.075, 0.74, 7.1, null]}, "conductivity_over_relaxation_time_by_axis_1e18_per_ohm_m_s": {"a": {"300 K": [0.08, 0.79, 7.4, null], "600 K": [0.077, 0.77, 7.3, null], "900 K": [0.075, 0.75, 7.2, null]}, "b": {"300 K": [0.085, 0.84, 7.8, null], "600 K": [0.082, 0.81, 7.7, null], "900 K": [0.079, 0.79, 7.5, null]}, "c": {"300 K": [0.075, 0.74, 6.8, null], "600 K": [0.072, 0.71, 6.6, null], "900 K": [0.069, 0.69, 6.5, null]}}, "fermi_level_above_the_conduction_band_bottom_eV": {"300 K": [-0.04, 0.03, 0.21, null], "600 K": [-0.14, -0.01, 0.2, null], "900 K": [-0.26, -0.07, 0.18, null]}, "conductivity_mass_in_electron_masses": {"300 K": [0.35, 0.36, 0.38, null], "600 K": [0.37, 0.37, 0.39, null], "900 K": [0.38, 0.38, 0.4, null]}, "seebeck_mass_in_electron_masses": {"300 K": [0.35, 0.35, 0.36, null], "600 K": [0.35, 0.35, 0.36, null], "900 K": [0.35, 0.36, 0.36, null]}, "highest_power_factor_over_relaxation_time_1e10_W_per_m_K2_s": {"300 K": 2.4, "600 K": 6.7, "900 K": 12}, "doping_at_that_power_factor_per_cm3": {"300 K": 2e+19, "600 K": 5e+19, "900 K": 9e+19}, "seebeck_coefficient_at_that_power_factor_microvolt_per_K": {"300 K": -130, "600 K": -132, "900 K": -136}, "gap_of_these_bands_eV": 2.74}, "ground_state": {"method": "r²SCAN", "program": "dft", "energy_above_hull_meV_per_atom": 0, "magnetic_order": "none"}, "notes_on_the_results": {"notes": ["The bands have a gap of 2.74 eV, against a gap of 2.73 eV without spin–orbit coupling.", "Within 0.3 eV of their bottom, the conduction bands have minima at Γ (one valley).", "A null Seebeck coefficient at one doping is where the Fermi level would lie over 0.5 eV beyond the gap, which wasn't calculated.", "The remaining notes are on the crystal's structure and ground state.", "Only estimates put some other structures of this formula higher, so one may still be lower. They rest partly on a stored DFT result in the DFT code's r²SCAN+rVV10, shifted by a fit to the scale of the DFT code's r²SCAN, and partly on structures that a learned potential relaxed, and DFT didn't."], "on_the_method": {"known_error": "In our only tests with gaps over 1 eV in r²SCAN, on three oxides and TiCoSb, whose gaps reach 2.2 eV, it fell short of all 14 measured coefficients, typically by a third."}}, "run_times": {"this_property": ["r²SCAN+SOC single point with band energies, 3 runs (22 atoms, 45 k-points): from 25 s (bands at 27 k-points) to 93 s (bands at 116 k-points) on 16 vCPUs (AMD EPYC), summing to 2.5 min.", "BoltzTraP2, band interpolation and Boltzmann transport (22 atoms, 13 bands, 134 irreducible k-points): 4 s on 4 vCPUs (AMD EPYC).", "BoltzTraP2, band interpolation and search for valleys (22 atoms, 13 bands, 134 irreducible k-points): 2 s on 4 vCPUs (AMD EPYC).", "Together these used 41 vCPU-minutes."]}}